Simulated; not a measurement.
{"material": "amorphous Si₆₀Sr₂₆Al₁₄ oxynitride with 51% N", "family": "silicate glasses and oxynitrides", "design": {"base": "Si", "second": "Al", "second_percent": 14, "third": "Sr", "third_percent": 26, "fourth": null, "fourth_percent": 0, "nitrogen": 51}, "nominal_atomic_percent": {"Al": 6.01, "N": 29.12, "O": 27.98, "Si": 25.74, "Sr": 11.16}, "method": "One cell of this glass, which learned potentials quenched from the melt and DFT then relaxed. One cell's values scatter about the glass's. Springs kept the hot anions from pairing. So fast a quench leaves more disorder than a real glass has, and the composition may really crystallise or unmix. VASP then calculated the cells in r²SCAN+rVV10 at one k-point, without spin. A cell counts as relaxed if no force is over 0.15 eV/Å. A learned potential proposes how the ions follow a strain or a field, and directions in which it slides are pinned. That can leave one cell's modulus a fifth too high. The moduli are Voigt's averages, an upper bound. Neighbours are counted within 1.32 times the cation's usual distance to its three nearest anions, and their means are over the cations. The mean bond length averages each kind of bond's median. The formation energy is from the elements' crystals and molecules, whose runs had their own cutoff and k-meshes, with no correction. The electrons' responses are plain r²SCAN's. The spectrum is of independent electrons on a finer mesh, with the empty bands raised by HSE06's shift. Tauc's line is fitted where α is 30,000 to 200,000 per cm, and no gap is given where it ends well below the cells' lowest transitions. The index is at 633 nm, from ε∞ in a finite field, with that spectrum's dispersion.", "check_against_measurements": {"summary": "Against measurements on dense films and bulk glasses of oxides and oxynitrides, this method's mean error, and its root-mean-square error in a change, were: density 1% low and 5% (45 cases); Young's modulus 18% low and 21% (29 cases); index 1% high and 3% (34 cases); dielectric constant κ 3% low and 37% (76 cases); Tauc gap 13% low and 23% (31 cases, and 1 with no value). Over amorphous materials of all sorts, they were 1% high and 2% for 50 bond lengths, and 1% high and 13% for 53 coordination numbers. No formation energy or thermal conductivity was compared.", "properties": {"density": {"bar": "met", "least_change_taken_as_resolved": "12%"}, "Young's modulus": {"bar": "missed, with an error in a change of 21% (23% among films), against a bar of 11% and 64% for predicting no change", "least_change_taken_as_resolved": "26%"}, "refractive index": {"bar": "missed, with an error in a change of 4.1% among films, against a bar of 3.5% and 19% for predicting no change", "least_change_taken_as_resolved": "7%"}, "dielectric constant κ": {"bar": "missed, with an error in a change of 37% (45% among films), against a bar of 15% and 90% for predicting no change", "least_change_taken_as_resolved": "57%"}, "Tauc gap": {"bar": "missed, with an error in a change of 23%, against a bar of 9% and 39% for predicting no change", "least_change_taken_as_resolved": "26%"}, "mean bond length": {"bar": "missed, with an error in a change of 2.7% among films, against a bar of 2% and 22% for predicting no change", "least_change_taken_as_resolved": "4%"}, "mean coordination number": {"bar": "missed, with an error in a change of 13% (15% among films), against a bar of 10% and 69% for predicting no change", "least_change_taken_as_resolved": "17%"}}}, "atoms_in_the_cell": {"Al": 6, "N": 30, "O": 28, "Si": 26, "Sr": 12}, "density_g_per_cm3": 3.375, "youngs_modulus_gpa": 92.548, "mean_coordination": 4.841, "mean_bond_length_angstrom": 2.132, "formation_energy_ev_per_atom": -2.1, "static_dielectric_constant": 10.522, "refractive_index": 1.826, "tauc_gap_ev": 4.461, "bulk_modulus_gpa": 74.163, "shear_modulus_gpa": 35.815, "electronic_dielectric_constant": 3.244, "hse06_gap_between_levels_at_gamma_ev": 3.283, "failures": [], "structure_from_the_learned_potential": {"cubic_cell_side_angstrom": 11.161, "positions_angstrom": {"Al": [[9.095, 2.381, 3.414], [9.467, 9.028, 8.965], [6.07, 5.071, 5.889], [7.052, 2.248, 7.191], [2.876, 2.011, 2.334], [10.174, 3.245, 9.895]], "N": [[9.175, 8.001, 7.437], [2.196, 5.392, 10.725], [9.988, 3.719, 2.297], [6.081, 8.347, 7.486], [1.64, 8.124, 2.457], [1.011, 2.088, 2.594], [1.005, 2.723, 5.448], [3.078, 3.387, 0.904], [3.63, 7.875, 6.861], [10.154, 7.747, 1.397], [1.403, 0.266, 4.914], [8.521, 3.557, 10.798], [8.762, 1.554, 6.957], [7.047, 4.027, 7.117], [8.154, 10.089, 3.668], [6.125, 11.04, 1.849], [5.742, 1.455, 6.047], [3.358, 0.451, 1.496], [10.021, 1.024, 4.067], [3.526, 1.876, 4.151], [8.155, 1.942, 1.901], [2.223, 8.118, 10.877], [8.642, 10.534, 8.646], [7.212, 1.719, 9.084], [7.326, 6.325, 8.87], [7.241, 8.342, 1.506], [1.786, 6.625, 8.422], [5.9, 2.632, 3.217], [0.396, 3.265, 0.034], [4.403, 7.105, 9.661]], "O": [[8.162, 3.554, 4.335], [5.101, 5.636, 7.501], [7.412, 4.579, 1.906], [3.577, 6.417, 1.561], [4.746, 3.874, 5.496], [7.308, 6.45, 6.095], [9.909, 7.304, 4.919], [0.737, 8.428, 6.501], [8.707, 10.226, 0.938], [8.653, 8.214, 10.311], [4.932, 0.138, 8.415], [10.077, 1.522, 9.45], [4.395, 10.301, 6.06], [2.392, 2.993, 9.217], [10.004, 9.883, 5.581], [6.053, 2.214, 0.364], [6.035, 4.115, 9.748], [10.895, 9.875, 3.035], [4.187, 8.964, 1.618], [3.112, 1.342, 6.85], [10.491, 4.344, 8.634], [0.563, 9.895, 0.621], [5.464, 8.458, 4.682], [1.784, 6.189, 5.725], [6.26, 5.322, 4.089], [1.352, 4.853, 2.106], [11.159, 8.897, 9.4], [1.822, 10.728, 9.58]], "Si": [[2.851, 7.94, 1.324], [6.999, 2.855, 10.283], [4.998, 2.442, 4.739], [1.235, 9.445, 10.326], [8.733, 1.03, 8.57], [2.719, 5.058, 1.167], [8.601, 3.546, 1.307], [9.753, 10.491, 4.02], [4.778, 7.231, 8.055], [4.576, 0.536, 6.917], [0.474, 1.546, 4.201], [4.954, 8.737, 6.147], [0.202, 8.811, 1.859], [10.248, 8.293, 6.114], [1.958, 7.279, 6.902], [6.515, 4.957, 8.393], [6.897, 4.044, 3.395], [0.417, 3.467, 1.764], [7.505, 9.947, 2.125], [4.512, 10.544, 1.713], [2.725, 6.799, 9.809], [2.362, 1.593, 5.372], [1.98, 3.67, 10.591], [7.592, 7.254, 7.48], [8.794, 8.488, 0.746], [6.484, 1.652, 1.876]], "Sr": [[6.552, 10.054, 9.749], [0.402, 0.225, 7.432], [10.479, 0.762, 0.753], [10.779, 6.365, 9.863], [7.585, 7.408, 3.886], [7.613, 10.547, 6.166], [2.568, 9.474, 4.344], [9.652, 3.873, 6.483], [6.238, 6.344, 0.092], [0.436, 6.204, 3.77], [3.587, 1.164, 10.147], [2.547, 4.233, 7.033]]}}, "structure_relaxed_by_dft": {"cubic_cell_side_angstrom": 11.142, "positions_angstrom": {"Al": [[9.08, 2.402, 3.412], [9.444, 8.999, 8.964], [6.052, 5.061, 5.867], [7.046, 2.243, 7.177], [2.891, 1.998, 2.302], [10.178, 3.224, 9.873]], "N": [[9.16, 7.989, 7.423], [2.205, 5.394, 10.716], [9.985, 3.73, 2.289], [6.076, 8.331, 7.447], [1.612, 8.062, 2.477], [1.021, 2.075, 2.571], [1.016, 2.702, 5.425], [3.087, 3.387, 0.901], [3.613, 7.88, 6.843], [10.104, 7.713, 1.405], [1.414, 0.25, 4.88], [8.526, 3.556, 10.77], [8.761, 1.555, 6.936], [7.028, 4.018, 7.102], [8.14, 10.068, 3.685], [6.115, 11.044, 1.874], [5.755, 1.45, 6.018], [3.371, 0.482, 1.407], [10.008, 1.031, 4.038], [3.536, 1.856, 4.115], [8.148, 1.958, 1.896], [2.228, 8.113, 10.875], [8.623, 10.508, 8.638], [7.198, 1.716, 9.065], [7.331, 6.313, 8.844], [7.199, 8.355, 1.509], [1.783, 6.611, 8.426], [5.897, 2.645, 3.202], [0.408, 3.264, 0.026], [4.405, 7.104, 9.642]], "O": [[8.147, 3.589, 4.318], [5.093, 5.638, 7.479], [7.409, 4.605, 1.89], [3.592, 6.407, 1.568], [4.733, 3.861, 5.482], [7.321, 6.425, 6.066], [9.906, 7.327, 4.898], [0.738, 8.44, 6.511], [8.691, 10.22, 0.956], [8.607, 8.198, 10.304], [4.947, 0.111, 8.369], [10.063, 1.509, 9.432], [4.391, 10.28, 6.002], [2.406, 2.996, 9.195], [9.995, 9.895, 5.598], [6.057, 2.219, 0.359], [6.028, 4.119, 9.733], [10.877, 9.834, 3.061], [4.152, 8.958, 1.672], [3.127, 1.338, 6.818], [10.501, 4.336, 8.619], [0.544, 9.857, 0.646], [5.457, 8.407, 4.646], [1.759, 6.196, 5.722], [6.209, 5.331, 4.071], [1.366, 4.836, 2.114], [11.128, 8.849, 9.411], [1.783, 10.716, 9.568]], "Si": [[2.84, 7.923, 1.352], [6.995, 2.857, 10.258], [4.997, 2.431, 4.718], [1.221, 9.42, 10.327], [8.718, 1.022, 8.552], [2.733, 5.049, 1.173], [8.598, 3.552, 1.297], [9.734, 10.483, 4.026], [4.767, 7.236, 8.034], [4.589, 0.523, 6.87], [0.486, 1.534, 4.17], [4.947, 8.712, 6.11], [0.183, 8.764, 1.882], [10.231, 8.3, 6.114], [1.949, 7.273, 6.916], [6.502, 4.954, 8.372], [6.871, 4.065, 3.375], [0.428, 3.456, 1.754], [7.478, 9.947, 2.145], [4.492, 10.542, 1.736], [2.732, 6.797, 9.805], [2.375, 1.573, 5.337], [1.995, 3.675, 10.573], [7.581, 7.242, 7.452], [8.756, 8.48, 0.758], [6.477, 1.662, 1.872]], "Sr": [[6.533, 10.043, 9.764], [0.363, 0.248, 7.394], [10.474, 0.754, 0.776], [10.766, 6.33, 9.911], [7.58, 7.377, 3.856], [7.585, 10.516, 6.169], [2.456, 9.329, 4.446], [9.606, 3.916, 6.492], [6.244, 6.367, 0.084], [0.393, 6.118, 3.783], [3.579, 1.139, 10.073], [2.545, 4.223, 7.023]]}}, "run_times": ["melt and quench on the learned potential PET-MAD-S 1.6 (with VASP's single points, to correct its pressure), 6 runs (98 to 103 atoms): 5,644 to 8,745 s each on 4 vCPUs (AMD EPYC).", "r²SCAN+rVV10 relaxation in VASP, 6 runs (98 to 103 atoms): 237 to 778 s each on 16 vCPUs (AMD EPYC, Intel Xeon).", "r²SCAN response to a field in VASP, 4 runs (98 to 103 atoms): 932 to 2,031 s each on 16 vCPUs (AMD EPYC, Intel Xeon).", "r²SCAN+rVV10 force constants in VASP, 4 runs (98 to 103 atoms): 498 to 641 s each on 16 vCPUs (AMD EPYC).", "r²SCAN+rVV10 elastic constants in VASP, 6 runs (98 to 103 atoms): 645 to 1,466 s each on 16 vCPUs (AMD EPYC, Intel Xeon).", "HSE06 levels in VASP, 4 runs (98 to 103 atoms): 167 to 198 s each on 16 vCPUs (AMD EPYC).", "r²SCAN optical spectrum in VASP, 4 runs (98 to 103 atoms): 361 to 850 s each on 16 vCPUs (AMD EPYC, Intel Xeon)."]}